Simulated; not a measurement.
{"formula": "Cs2Pu2O7", "space_group": "C2/m", "property": "orbital make-up of the electronic states", "method": {"name": "r²SCAN+U (U = 1 eV on Pu), with Löwdin's projections of the states", "program": "dft", "known_error": "We haven't tested it with a U on an f shell, and without a U another choice of orbitals often changes a share by 10 to 60% of itself, and typically moves a centre by 0.1 eV, or by 0.3 for an early metal's d and 0.7 for a metal's p."}, "notes": ["The DFT code projects the states on free atoms' orbitals, made orthogonal by Löwdin's method, and our own script averages over energy, so counts and shares are approximate.", "A shell's centre is the mean energy of the middle 80% of its filled states, over all its element's atoms, and its marks are the means around their 10% and 90% points. Its count includes its share of the bonds, so a formally empty shell has one too.", "What a shell has below the lowest energy that is counted, as in the 2s bands of N, O and F, is left out, so its count can be short.", "Energies are from the valence-band top, and states are counted down to −12 eV, or −17 for Cs 5p. A shell may have gaps between its marks, so its centre is a mean and needn't be a level. Weight in a distant band can pull a mark far out, and the centre too.", "The U lowers the filled states of the shell that it acts on and raises the empty ones, so these figures depend on its size.", "In reality the 5f states of Pu are much changed by spin–orbit coupling and by correlation, which are left out, so their figures are only a rough guide.", "The shares of the highest filled and the lowest empty state are means over any states that are degenerate with them. Those within 0.3 eV can differ, since a flatter band nearby can outweigh that state.", "The rest of the states lies in shells that aren't named, such as most elements' outer s, or in no orbital, as between the atoms. Most metals' empty p shells aren't projected on, so their neighbours' counts and shares take in part of that weight.", "The empty d shell of Cs isn't projected on, so the other atoms' shares take in part of that weight.", "The d shell of Pu is wide enough to take in part of the neighbours' states, so its weight in the filled states can be too high.", "These states are calculated without spin–orbit coupling, which would split Cs 5p.", "The remaining notes are on the crystal's structure and ground state.", "With spin–orbit coupling a gap in r²SCAN+U is usually too narrow, so it needn't be nearer the real one than the gap without.", "r²SCAN+U can choose the wrong magnetic order, or give one to a crystal that really has none."], "caution": "The crystal's structure or ground state is in some doubt; see the notes after the results.", "values": {"filled_shells": {"Cs 5p": {"electrons_per_atom": 5.9, "centre_eV": -7.29, "lower_mark_eV": -7.8, "upper_mark_eV": -6.2}, "Pu 6d": {"electrons_per_atom": 1.6, "centre_eV": -3.61, "lower_mark_eV": -5.3, "upper_mark_eV": -2.1}, "Pu 5f": {"electrons_per_atom": 4.7, "centre_eV": -2.16, "lower_mark_eV": -3.4, "upper_mark_eV": -0.6}, "O 2p": {"electrons_per_atom": 4.5, "centre_eV": -2.73, "lower_mark_eV": -4.2, "upper_mark_eV": -0.8}}, "shares_within_0.3_eV_of_the_valence_band_top_percent": {"O 2p": 54, "Pu 5f": 41, "Pu 6d": 1, "the rest": 4}, "shares_within_0.3_eV_of_the_conduction_band_bottom_percent": {"Pu 5f": 86, "O 2p": 11, "Pu 6d": 1, "the rest": 2}, "shares_of_the_highest_filled_state_percent": {"O 2p": 53, "Pu 5f": 42, "Pu 6d": 1, "the rest": 4}, "shares_of_the_lowest_empty_state_percent": {"Pu 5f": 88, "O 2p": 9, "Pu 6d": 1, "the rest": 2}}, "structure": {"cell": {"a": 14.324, "b": 4.4, "c": 7.353, "beta": 114.25}, "sites": [["Cs", "4i", 0.4057, 0, 0.6135], ["Pu", "4i", 0.1505, 0, 0.992], ["O", "2a", 0, 0, 0], ["O", "4i", 0.0926, 0, 0.7221], ["O", "4i", 0.2059, 0, 0.2615], ["O", "4i", 0.3127, 0, 0.0033]], "relaxed_in": "r²SCAN+U (U = 1 eV on Pu)", "starting_structure": "a guess, made by putting other elements into another crystal's structure, and relaxing or resizing it with learned potentials"}, "ground_state": {"method": "r²SCAN+U", "program": "dft", "energy_above_hull_meV_per_atom": 0, "magnetic_order": "antiferromagnetic"}, "notes_on_the_results": {"notes": ["The highest energy at which Cs 5p holds most of the states is −6.90 eV, and the next band begins 2.30 eV above that.", "The remaining notes are on the crystal's structure and ground state.", "The ground state's moments on plutonium are the spins alone, without the orbital moments that spin–orbit coupling brings. The real moments on plutonium, and their order, may be quite different, or they may vanish.", "An order of the f orbitals strains the crystal by up to 0.4% and shifts atoms by up to 0.03 Å, which is averaged out in the structure that is given.", "The electrons with a U may settle in several states, and this is the lowest that a search found in this cell."]}, "run_times": {"this_property": ["r²SCAN+U single point with density of states (22 atoms, 72 k-points, 520-point k-mesh for the density of states, spin-polarised): 1.7 min on 16 vCPUs (AMD EPYC)."]}}